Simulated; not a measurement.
{"formula": "V2AlC", "space_group": "P6_3/mmc", "property": "vacancy", "of": {"defect": "C vacancy", "charge": 0}, "method": {"name": "r²SCAN supercell, relaxed in a fixed cell", "program": "dft", "known_error": "In 25 pure metals the vacancy's energy was 0.3 eV from the measured one on average and up to 1.1 eV off; no alloy or metallic compound was checked, and of magnetic compounds only two oxides, whose O vacancies were 0.3 and 0.9 eV too high."}, "notes": ["It is in a supercell of 96 atoms that repeats every 10.0 Å.", "In the compound the chemical potential of C is at most its element's, and wherever it is lower, the vacancy costs less by as much."], "values": {"formation_energy_with_its_atom_put_in_its_element_eV": 2.54, "the_same_with_no_atom_moved_eV": 2.58, "element_as": "graphite (space group P6_3/mmc)", "change_of_net_moment_muB": 0.0}, "structure": {"cell": {"a": 2.885, "c": 13.117}, "sites": [["V", "4f", "1/3", "2/3", 0.5856], ["Al", "2c", "1/3", "2/3", 0.25], ["C", "2a", 0, 0, 0]], "relaxed_in": "r²SCAN", "starting_structure": "a calculated one from the Materials Project"}, "ground_state": {"method": "r²SCAN", "program": "dft", "energy_above_hull_meV_per_atom": 0, "magnetic_order": "none"}, "notes_on_the_results": {"notes": ["Relaxing moves the nearest atoms: 6 V by 0.01 Å inwards on average.", "A learned potential (PET-OMat) gave DFT its first guess, and found no other low minimum by pushing the atoms around this vacancy."]}, "run_times": {"this_property": ["The learned potential PET-OMat, relaxations of a supercell with a vacancy (95 atoms, 1 defect position): 44 s on 16 vCPUs (AMD EPYC).", "r²SCAN relaxation in a fixed cell, 2 runs (18 k-points): 62 s (95 atoms, 3 steps) and 89 s (96 atoms, 4 steps) on 16 vCPUs (AMD EPYC).", "r²SCAN single point, 4 runs (95 atoms): from 24 s (18 k-points) to 4.8 min (18 k-points, spin-polarised) on 16 vCPUs (AMD EPYC), summing to 9.3 min.", "r²SCAN single point, 2 runs (8 atoms): 2 s (216 k-points) and 5 s (2,160 k-points) on 4 vCPUs (AMD EPYC).", "Together these used 3.4 vCPU-hours.", "Its runs, timed or not, include those on the perfect crystal, but not any shared ones behind its element's energy."]}}